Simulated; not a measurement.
{"subject": "A step of wet etching: the Ge–Ge bond of GeH₂(GeH₃)–GeH₃, attacked in water by two HF, with 3 further water molecules", "context": "The cluster is a free molecule that stands for one site of germanium, with no lattice to hold it. The etchant is met in concentrated HF. Clusters and etchants are crossed systematically, so this needn't be a workable etch, and one step's rate isn't a film's etch rate.", "cluster_smiles": "[GeH3][GeH2:1][GeH3:2]", "etchant_smiles": "[FH:3].F", "numbered_atoms": "1 is the centre, 2 leaves it, and 3 or an atom like it attacks. Protons on N, O, S and halogens are free to move, so the names are of the starting forms.", "total_charge": 0, "method": {"search": "A learned potential (OrbMol-v2), with a correction for the solvent that we fitted to DFT, searched at random for the complexes, intermediates and saddles, with protons passing directly or by way of the other molecules. It kept only paths on which the named etchant breaks the named bond, though a water may bind the centre too, and which leave the cluster's other bonds whole. So an attack by another of the molecules, on another bond or on a capping group may be faster. Most of that search ran on a quicker network that we taught to copy the potential, which then refined the lowest. All structures are closed shells, so no path by way of radicals, or of the solid's own electrons and holes, was searched.", "structures_and_vibrations": "B3LYP-D4 in PySCF, in a C-PCM continuum of water with SMD's radii (but at least 2 Å for metals), then converged the lowest candidates, followed each saddle downhill to both its ends by relaxations in short steps, and gave the vibrations, by differences of its forces. Its basis is def2-SVP on H to F, and def2-TZVP on heavier atoms without the main groups' f functions, with diffuse functions on N, chalcogens and halogens. Every structure, vibration and energy here is from DFT or beyond. ", "energies": "Final energies are single points by PySCF, in the def2-TZVPD basis with density fitting, in SMD's continuum of water at 25 °C, with SMD18's radii for Br and I and at least 2 Å for each metal. Elements past Kr have def2's scalar-relativistic core potentials, and there is no other relativity, no spin–orbit coupling and no counterpoise correction. The second continuum is C-PCM, with 1.2 times the van der Waals radii (1.32 Å for H, and at least 2.4 Å for metals) and no surface tensions. The values in a vacuum are on the same structures. There most ions with two or more negative charges don't bind their last electrons, which only the basis holds in. CCSD(T) is a composite estimate of its basis limit in a vacuum, with ωB97M-V's solvation energy added: Hartree–Fock in quadruple zeta, MP2's correlation extrapolated from triple and quadruple zeta (both by PySCF), and Psi4's DLPNO-CCSD(T) less its local MP2 in triple zeta, with its normal cut-offs, but for a tight one on pairs and looser ones on triples. The bases are jun-cc-pV(n+d)Z for H, B to F and Al to Cl, cc-pwCVnZ for the d block, and aug-cc-pwCVnZ less its highest diffuse shell for the heavier p block, with core potentials from Cu on. The d block's outer cores and the heavier p block's d shells are correlated, and other cores are frozen. On 14 small reactions of ours, the local approximation was 0.014 eV (0.6% of their mean size) from canonical CCSD(T) on average, and at most 0.04 eV (3%), and bound every complex a little too weakly.", "charges_and_bond_orders": "Charges, Wiberg's bond orders (both in intrinsic atomic orbitals) and frontier levels are ωB97M-V's in SMD. Atoms are numbered by their lines in that point's own structure, and angles are in degrees.", "free_energies": "A free energy adds to each method's energy the zero-point and thermal terms of a rigid rotor and harmonic oscillator, with Grimme's free-rotor entropy for soft modes, at 1 mol/L. Each state is the lowest arrangement that was found for it, with no symmetry number or entropy of conformers, so values are for one bond. Changes of conformer and of hydrogen bonds, the moves of protons away from an intermediate's centre or within the reactants' and products' complexes, and a metal's uptake of water are all taken to be fast.", "barriers_and_rates": "The barrier is the largest rise in free energy along the path, from the separate reactants, their complex, or any intermediate that is reached before that rise's top. B3LYP-D4, with estimated thermal terms, judges which minima off the path are so reached. But where such a minimum seemed deep enough to raise the barrier, and its way in lay within about 30 kJ/mol of that top, ωB97M-V at 25 °C settles it for all methods. Every method's barrier is along the path that is lowest by ωB97M-V, which needn't be its own lowest. Rates are Eyring's, with no tunnelling or recrossing. The continuum is that of pure water at 25 °C at every temperature, which is a rough stand-in for a hot or concentrated bath, and its own entropy is counted in the energy. Bringing molecules together costs a gas's entropy here, so a barrier from the separate reactants probably grows too fast with temperature, by roughly 15 kJ/mol in 100 K, and these rates give no reliable activation energy."}, "known_errors": "These calculations missed their check against measurements, in every method. On 31 measured rates of molecules in water, ωB97M-V's barriers are 13 kJ/mol (17%) off on average, which is over a hundredfold in rate. It orders 49 of 53 clearly different pairs of molecules' rates rightly, but its differences are about as far off as the measured ones are large. Against 19 etch rates of Si, Ge and their compounds, each taken as one site's barrier, it's 27 kJ/mol (30%) off, and orders only 16 of 21 clear pairs rightly, so it doesn't predict selectivities. Its 22 activation energies are 30 kJ/mol (51%) too low on average. No molecule tested an oxidation, fluoride's attack on Si, or any bond of Si or Ge but Si–O, and nothing tested HfO₂, ZrO₂, a low-k film or any III–V compound but AlN. For bonds of Ge, ωB97M-V rightly makes SiGe slower than Si in TMAH, but with a barrier 40 kJ/mol (46%) too high. That of Ge in H₂O₂ is 57 (83%) too high, which wrongly makes it slower than Si there, though it really etches far faster. In our own tests, three new searches in place of the one, with an earlier and less thorough way of following them up, moved 102 barriers by 4 kJ/mol (6%) on average, 13 of them by over 10, and by at most 26. Converging and vibrating the structures again in a triple-zeta basis on every atom moved 21 smaller cases' barriers by 1.2 kJ/mol (1.4%) on average, and by at most 4. The forces leave out the grid's response. Adding it, on a finer grid, moved 34 structures' free energies by 0.3 kJ/mol on average (0.4% of a typical barrier), and by at most 3.", "separate_reactants": {"about": "The zero of every level is the cluster alone at 1 mol/L, and the etchant together with its waters at 1 mol/L, each in the continuum. That leaves out the coming together of HF and HF from a dilute bath, whose free energy is +4 kJ/mol by ωB97M-V at 1 mol/L, from three waters round each.", "cluster": {"centre": "Ge2", "centre's_charge": 0.15, "centre's_neighbours": [{"atoms": "Ge2–Ge3", "group": "GeH₃, which leaves", "length_ang": 2.437, "bond_order": 0.99, "charge": 0.28}, {"atoms": "Ge2–Ge1", "group": "GeH₃", "length_ang": 2.437, "bond_order": 0.99, "charge": 0.28, "angle_from_the_leaving_atom": 111}, {"atoms": "Ge2–H7", "group": "H", "length_ang": 1.546, "bond_order": 0.97, "charge": -0.08, "angle_from_the_leaving_atom": 110}, {"atoms": "Ge2–H8", "group": "H", "length_ang": 1.546, "bond_order": 0.97, "charge": -0.08, "angle_from_the_leaving_atom": 110}], "highest_filled_eV": -9.348, "lowest_empty_eV": 1.337}, "etchant_with_its_waters": {"molecules": "2 HF + 3 H₂O", "highest_filled_eV": -11.835}}, "mechanism": "direct: no adduct of the new group was found to lie on the path", "lowest_path_found": [{"point": "the reactants' complex", "molecules": "Ge₃H₈ + 2 HF + 3 H₂O", "free_energy_at_25_C_kJ_per_mol": {"ωB97M-V": 31.4, "PBE0-D3(BJ)": 30.6, "r²SCAN-D4": 30.8, "LC-ωPBE-D3(BJ)": 30.1, "ωB97M-V in C-PCM": 50.8}, "energy_without_thermal_terms_by_ωB97M-V_kJ_per_mol": -25.4, "centre": "Ge2", "centre's_charge": 0.14, "centre's_neighbours": [{"atoms": "Ge2–Ge3", "group": "GeH₃, which leaves", "length_ang": 2.437, "bond_order": 0.99, "charge": 0.27}, {"atoms": "Ge2–Ge1", "group": "GeH₃", "length_ang": 2.436, "bond_order": 1.0, "charge": 0.27, "angle_from_the_leaving_atom": 111}, {"atoms": "Ge2–H12", "group": "H", "length_ang": 1.541, "bond_order": 0.96, "charge": -0.08, "angle_from_the_leaving_atom": 110}, {"atoms": "Ge2–H13", "group": "H", "length_ang": 1.546, "bond_order": 0.97, "charge": -0.07, "angle_from_the_leaving_atom": 109}]}, {"point": "saddle 1", "what": "Between the two ends of its descents, Ge2–F4 forms, Ge2–Ge3 breaks, H19 moves from F5 to O6, H20 moves from O6 to O8, H21 moves from F4 to O7, H22 moves from O7 to F5 and H24 moves from O8 to Ge3.", "unstable_mode_per_cm": "395i", "that_mode_mostly_changes": ["Ge3–H24", "O8–H24"], "free_energy_at_25_C_kJ_per_mol": {"ωB97M-V": 163.2, "PBE0-D3(BJ)": 166.8, "r²SCAN-D4": 158.9, "LC-ωPBE-D3(BJ)": 175.0, "ωB97M-V in C-PCM": 179.9}, "energy_without_thermal_terms_by_ωB97M-V_kJ_per_mol": 118.5, "centre": "Ge2", "centre's_charge": 0.69, "centre's_neighbours": [{"atoms": "Ge2–Ge3", "group": "GeH₃, which leaves", "length_ang": 3.442, "bond_order": 0.1, "charge": -0.22}, {"atoms": "Ge2–Ge1", "group": "GeH₃", "length_ang": 2.437, "bond_order": 0.97, "charge": 0.28, "angle_from_the_leaving_atom": 83}, {"atoms": "Ge2–F4", "group": "F", "length_ang": 1.867, "bond_order": 0.52, "charge": -0.59, "hydrogen_bonds_accepted": 1, "angle_from_the_leaving_atom": 167}, {"atoms": "Ge2–H12", "group": "H", "length_ang": 1.532, "bond_order": 0.94, "charge": -0.08, "angle_from_the_leaving_atom": 89}, {"atoms": "Ge2–H13", "group": "H", "length_ang": 1.535, "bond_order": 0.94, "charge": -0.07, "angle_from_the_leaving_atom": 68}], "other_changing_bonds": [{"atoms": "Ge3–H24", "length_ang": 1.998, "bond_order": 0.38}, {"atoms": "F5–H22", "length_ang": 1.024, "bond_order": 0.54}, {"atoms": "O6–H20", "length_ang": 1.511, "bond_order": 0.2}, {"atoms": "O7–H22", "length_ang": 1.39, "bond_order": 0.28}, {"atoms": "O8–H20", "length_ang": 1.037, "bond_order": 0.63}, {"atoms": "O8–H24", "length_ang": 1.133, "bond_order": 0.5}]}, {"point": "the products' complex", "molecules": "Ge₂H₅F + GeH₄ + HF + 3 H₂O", "free_energy_at_25_C_kJ_per_mol": {"ωB97M-V": 33.1, "PBE0-D3(BJ)": 51.5, "r²SCAN-D4": 43.5, "LC-ωPBE-D3(BJ)": 39.9, "ωB97M-V in C-PCM": 54.6}, "energy_without_thermal_terms_by_ωB97M-V_kJ_per_mol": -14.2, "centre": "Ge2", "centre's_charge": 0.73, "centre's_neighbours": [{"atoms": "Ge2–Ge3", "group": "GeH₄, which leaves", "length_ang": 3.948, "bond_order": 0, "charge": 0.4}, {"atoms": "Ge2–Ge1", "group": "GeH₃", "length_ang": 2.44, "bond_order": 0.97, "charge": 0.28}, {"atoms": "Ge2–F5", "group": "F", "length_ang": 1.837, "bond_order": 0.56, "charge": -0.58, "hydrogen_bonds_accepted": 1}, {"atoms": "Ge2–H12", "group": "H", "length_ang": 1.535, "bond_order": 0.94, "charge": -0.09}, {"atoms": "Ge2–H13", "group": "H", "length_ang": 1.538, "bond_order": 0.95, "charge": -0.08}], "imaginary_modes_counted_as_real_per_cm": ["29i"]}], "barrier": {"at_25_C_kJ_per_mol": {"ωB97M-V": 163.2, "PBE0-D3(BJ)": 166.8, "r²SCAN-D4": 158.9, "LC-ωPBE-D3(BJ)": 175.0, "ωB97M-V in C-PCM": 179.9}, "range_over_the_methods_kJ_per_mol": 21.0, "that_range_as_percent_of_ωB97M-V's_barrier": 13, "by_ωB97M-V_it_runs": "from the separate reactants to saddle 1", "its_parts_by_ωB97M-V_kJ_per_mol": {"energy_in_a_vacuum": 156.4, "the_continuum": -37.9, "zero_point_energy": -6.1, "thermal_enthalpy": 2.5, "minus_T_times_entropy": 48.3}, "the_same_rise_by_the_structures'_B3LYP-D4_kJ_per_mol": 171.7}, "rates": [{"celsius": 25, "barrier_by_ωB97M-V_kJ_per_mol": 163.2, "log10_of_the_rate_per_second_with_1_mol_per_L_of_etchant_with_its_parts_together": {"ωB97M-V": -15.8, "PBE0-D3(BJ)": -16.4, "r²SCAN-D4": -15.0, "LC-ωPBE-D3(BJ)": -17.9, "ωB97M-V in C-PCM": -18.7}}, {"celsius": 80, "barrier_by_ωB97M-V_kJ_per_mol": 172.9, "log10_of_the_rate_per_second_with_1_mol_per_L_of_etchant_with_its_parts_together": {"ωB97M-V": -12.7, "PBE0-D3(BJ)": -13.2, "r²SCAN-D4": -12.1, "LC-ωPBE-D3(BJ)": -14.4, "ωB97M-V in C-PCM": -15.2}}], "net_reaction": {"about": "That bond's reaction with the neutral reagent, between separate molecules in the continuum with no explicit water, each at 1 mol/L but for water, which is pure. Against eight measured equilibria, ωB97M-V's net reactions are 28 kJ/mol (109%) too favourable for the four in which HF replaces a borate's OH, and 6 (47%) off on average for the rest. Against the NBS tables (Wagman et al., J. Phys. Chem. Ref. Data 11, Suppl. 2, 1982), ωB97M-V in SMD hydrates a lone HF 14 kJ/mol (43%) too weakly, and a water 4 kJ/mol (16%) too strongly, which by itself makes the side with HF too high.", "smiles": "F + [GeH3][GeH2][GeH3] >> [F][GeH2][GeH3] + [GeH4]", "free_energy_at_25_C_kJ_per_mol": {"ωB97M-V": -25.9, "PBE0-D3(BJ)": -11.1, "r²SCAN-D4": -23.6, "LC-ωPBE-D3(BJ)": -20.6, "CCSD(T)": -14.6, "ωB97M-V in C-PCM": -20.6}, "energy_without_thermal_terms_by_ωB97M-V_kJ_per_mol": -13.9}, "starts_in_the_search": 9049, "series": ["Ge–GeH₃, with H or GeH₃ on the centre, in which what changes is the number of GeH₃ groups on the centre", "Ge(GeH₃)–GeH₃, with H or OH on the centre, in which what changes is the number of OH groups on the centre", "Ge(GeH₃)–GeH₃, with H or F on the centre, in which what changes is the number of F groups on the centre", "MH₂ with two M′H₃ groups, one of which leaves, in which what changes is the elements M and M′", "GeH₂(GeH₃)–GeH₃ with each etchant"], "structures_ang": {"the separate cluster": ["Ge 0.078 -1.775 1.013", "Ge -0.942 0.286 0.205", "Ge 0.616 1.564 -1.163", "H 1.325 -1.458 1.865", "H -0.905 -2.591 1.881", "H 0.518 -2.656 -0.175", "H -2.202 -0.053 -0.624", "H -1.400 1.145 1.406", "H -0.028 2.865 -1.689", "H 1.074 0.728 -2.376", "H 1.867 1.945 -0.344"], "the reactants' complex": ["Ge -2.408 -0.303 1.896", "Ge -1.592 1.126 0.099", "Ge -1.714 -0.022 -2.047", "F 1.899 -1.350 -1.805", "F 2.849 1.699 0.624", "O 1.570 -0.240 2.107", "O 2.030 1.309 -1.617", "O 0.809 -1.961 0.228", "H -1.758 -1.700 1.816", "H -2.097 0.293 3.285", "H -3.936 -0.485 1.780", "H -0.143 1.563 0.387", "H -2.452 2.410 0.038", "H -1.347 -1.512 -1.889", "H -3.148 0.055 -2.613", "H -0.755 0.606 -3.081", "H 1.408 -1.623 -0.919", "H 2.498 1.544 -0.324", "H 2.207 -0.637 2.721", "H 2.063 0.475 1.650", "H 1.108 1.611 -1.672", "H 1.985 0.330 -1.749", "H 1.077 -1.322 0.953", "H -0.153 -1.865 0.133"], "saddle 1": ["Ge -0.819 -1.661 0.728", "Ge 1.217 -0.896 -0.371", "Ge 1.825 0.590 2.674", "F 1.220 -1.958 -1.907", "F -1.564 0.773 -2.847", "O -1.737 1.815 -0.349", "O -0.969 -1.510 -3.359", "O 0.484 2.553 0.655", "H -1.825 -2.060 -0.368", "H -0.486 -2.889 1.593", "H -1.421 -0.555 1.607", "H 1.240 0.491 -1.022", "H 2.570 -1.313 0.224", "H 1.485 -0.903 3.047", "H 1.529 1.255 4.078", "H 3.399 0.515 2.764", "H -1.656 -2.116 -3.036", "H -2.184 1.168 0.220", "H -1.658 1.382 -1.229", "H -0.413 2.219 0.255", "H -0.152 -1.747 -2.857", "H -1.317 -0.201 -3.046", "H 0.278 3.299 1.247", "H 0.951 1.748 1.301"], "the products' complex": ["Ge -0.351 2.419 0.411", "Ge -1.492 0.368 1.075", "Ge -1.931 0.114 -2.840", "F 2.892 0.611 0.825", "F -0.856 -0.012 2.757", "O 1.651 -1.178 2.618", "O 1.131 -2.713 0.387", "O 1.830 -0.538 -1.019", "H -1.407 3.498 0.115", "H 0.543 2.874 1.578", "H 0.500 2.171 -0.843", "H -1.145 -0.919 0.313", "H -3.003 0.484 1.342", "H -2.148 -1.403 -2.723", "H -0.427 0.420 -2.933", "H -2.645 0.649 -4.094", "H 2.439 0.163 0.026", "H -2.514 0.812 -1.595", "H 2.158 -0.497 2.133", "H 1.277 -2.253 1.253", "H 1.499 -1.380 -0.596", "H 0.176 -2.873 0.349", "H 0.783 -0.759 2.782", "H 1.039 -0.060 -1.319"]}, "run_times": ["search by a learned potential (OrbMol-v2) plus a model of solvation (24 atoms): 906 s on 32 vCPUs (Intel Xeon).", "convergence of saddles, with the descents to their ends, by B3LYP-D4 in C-PCM water, in PySCF (24 atoms): 1,695 s on 8 vCPUs (AMD EPYC).", "relaxation of the lowest candidates by B3LYP-D4 in C-PCM water, in PySCF, 3 runs (24 atoms): 86 to 569 s each on 8 vCPUs (AMD EPYC).", "vibrations by B3LYP-D4 in C-PCM water, in PySCF, 3 runs (24 atoms): 862 to 869 s each on 16 vCPUs (AMD EPYC, Intel Xeon).", "search by a learned potential (OrbMol-v2) plus a model of solvation, 2 runs (11 to 13 atoms): 83 to 159 s each on 16 vCPUs (AMD EPYC).", "relaxation of the lowest candidates by B3LYP-D4 in C-PCM water, in PySCF, 5 runs (2 to 13 atoms): 12 to 132 s each on 4 vCPUs (AMD EPYC).", "vibrations by B3LYP-D4 in C-PCM water, in PySCF, 5 runs (2 to 13 atoms): 7 to 227 s each on 4 vCPUs (AMD EPYC).", "search by a learned potential (OrbMol-v2) plus a model of solvation, 3 runs (2 to 8 atoms): 11 to 151 s each on 4 vCPUs (AMD EPYC).", "def2-TZVPD single points in PySCF, in four functionals in SMD water, and in ωB97M-V also in C-PCM and a vacuum, 8 runs (2 to 24 atoms): 11 to 918 s each on 4 vCPUs (AMD EPYC, Intel Xeon)."]}